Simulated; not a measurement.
{"formula": "Lu4Zr3O12", "space_group": "P1", "property": "electric field gradients and quadrupole couplings", "method": {"name": "r²SCAN", "program": "dft", "known_error": "In our tests on 74 crystals, 83 quadrupole couplings of various elements lay typically 10% from the measured ones, and within 25% four times in five, though small ones can be far off."}, "notes": ["The gradients are for atoms at rest. Vzz is the tensor's principal value of largest size. A coupling is the size of eQVzz/h, for the isotope's tabulated quadrupole moment Q (Stone, IAEA, INDC(NDS)-0833, 2021). A site's number counts its element's sites in the structure's order.", "Spin–orbit coupling is left out, which can move the gradients at and beside Lu. In our tests it moved some heavy elements' by next to nothing, and Bi's in Bi₂Se₃ by over half.", "The remaining notes are on the crystal's structure and ground state.", "The gap in r²SCAN is typically 20 to 30% too narrow, by our tests."], "caution": "Some of these results are doubtful; see the notes after them.", "values": {"sites": {"Lu1": {"Vzz_1e21_V_per_m2": 14.1, "asymmetry": 0.85, "isotope": "175Lu", "quadrupole_coupling_size_MHz": 1189, "highest_NQR_line_MHz": 235}, "Lu2": {"Vzz_1e21_V_per_m2": -15.5, "asymmetry": 0.82, "isotope": "175Lu", "quadrupole_coupling_size_MHz": 1311, "highest_NQR_line_MHz": 261}, "Lu3": {"Vzz_1e21_V_per_m2": 17.9, "asymmetry": 0.8, "isotope": "175Lu", "quadrupole_coupling_size_MHz": 1507, "highest_NQR_line_MHz": 301}, "Lu4": {"Vzz_1e21_V_per_m2": -14.2, "asymmetry": 0.68, "isotope": "175Lu", "quadrupole_coupling_size_MHz": 1197, "highest_NQR_line_MHz": 244}, "Zr1": {"Vzz_1e21_V_per_m2": 7.95, "asymmetry": 0.44, "isotope": "91Zr", "quadrupole_coupling_size_MHz": 33.8, "highest_NQR_line_MHz": 9.81}, "Zr2": {"Vzz_1e21_V_per_m2": 12.9, "asymmetry": 0.07, "isotope": "91Zr", "quadrupole_coupling_size_MHz": 54.8, "highest_NQR_line_MHz": 16.4}, "Zr3": {"Vzz_1e21_V_per_m2": 10.6, "asymmetry": 0.57, "isotope": "91Zr", "quadrupole_coupling_size_MHz": 45.3, "highest_NQR_line_MHz": 12.9}, "O1": {"Vzz_1e21_V_per_m2": 1.81, "asymmetry": 0.41, "Vzz_axis": "at 89° to its shortest bond (to Zr)", "isotope": "17O", "quadrupole_coupling_size_MHz": 1.12, "highest_NQR_line_MHz": 0.326}, "O2": {"Vzz_1e21_V_per_m2": 2.24, "asymmetry": 0.87, "Vzz_axis": "at 24° to its shortest bond (to Zr)", "isotope": "17O", "quadrupole_coupling_size_MHz": 1.39, "highest_NQR_line_MHz": 0.375}, "O3": {"Vzz_1e21_V_per_m2": -1.89, "asymmetry": 0.82, "Vzz_axis": "at 85° to its shortest bond (to Zr)", "isotope": "17O", "quadrupole_coupling_size_MHz": 1.17, "highest_NQR_line_MHz": 0.319}, "O4": {"Vzz_1e21_V_per_m2": 1.9, "asymmetry": 0.94, "Vzz_axis": "at 81° to its shortest bond (to Zr)", "isotope": "17O", "quadrupole_coupling_size_MHz": 1.18, "highest_NQR_line_MHz": 0.315}, "O5": {"Vzz_1e21_V_per_m2": 1.85, "asymmetry": 0.55, "Vzz_axis": "at 80° to its shortest bond (to Zr)", "isotope": "17O", "quadrupole_coupling_size_MHz": 1.15, "highest_NQR_line_MHz": 0.327}, "O6": {"Vzz_1e21_V_per_m2": -1.66, "asymmetry": 0.8, "Vzz_axis": "at 26° to its shortest bond (to Zr)", "isotope": "17O", "quadrupole_coupling_size_MHz": 1.03, "highest_NQR_line_MHz": 0.281}, "O7": {"Vzz_1e21_V_per_m2": 2.35, "asymmetry": 0.66, "Vzz_axis": "at 88° to its shortest bond (to Lu)", "isotope": "17O", "quadrupole_coupling_size_MHz": 1.46, "highest_NQR_line_MHz": 0.408}, "O8": {"Vzz_1e21_V_per_m2": -2.34, "asymmetry": 0.8, "Vzz_axis": "at 26° to its shortest bond (to Zr)", "isotope": "17O", "quadrupole_coupling_size_MHz": 1.45, "highest_NQR_line_MHz": 0.395}, "O9": {"Vzz_1e21_V_per_m2": 2.1, "asymmetry": 0.68, "Vzz_axis": "at 86° to its shortest bond (to Zr)", "isotope": "17O", "quadrupole_coupling_size_MHz": 1.3, "highest_NQR_line_MHz": 0.364}, "O10": {"Vzz_1e21_V_per_m2": 2.14, "asymmetry": 0.29, "Vzz_axis": "along b", "isotope": "17O", "quadrupole_coupling_size_MHz": 1.32, "highest_NQR_line_MHz": 0.391}, "O11": {"Vzz_1e21_V_per_m2": -2.64, "asymmetry": 0.9, "Vzz_axis": "at 75° to its shortest bond (to Zr)", "isotope": "17O", "quadrupole_coupling_size_MHz": 1.64, "highest_NQR_line_MHz": 0.44}, "O12": {"Vzz_1e21_V_per_m2": -2.29, "asymmetry": 0.79, "Vzz_axis": "at 42° to its shortest bond (to Lu)", "isotope": "17O", "quadrupole_coupling_size_MHz": 1.42, "highest_NQR_line_MHz": 0.388}}}, "structure": {"cell": {"a": 6.299, "b": 6.316, "c": 6.323, "alpha": 99.11, "beta": 99.59, "gamma": 99.35}, "sites": [["Lu", "1a", 0, 0, 0], ["Lu", "1a", 0.0888, 0.5499, 0.2497], ["Lu", "1a", 0.5334, 0.2961, 0.1751], ["Lu", "1a", 0.7014, 0.8251, 0.469], ["Zr", "1a", 0.2505, 0.0791, 0.5487], ["Zr", "1a", 0.3924, 0.6916, 0.8607], ["Zr", "1a", 0.7807, 0.3843, 0.7216], ["O", "1a", 0.0733, 0.5954, 0.9026], ["O", "1a", 0.2138, 0.256, 0.2942], ["O", "1a", 0.3155, 0.7618, 0.544], ["O", "1a", 0.3358, 0.0069, 0.9359], ["O", "1a", 0.4482, 0.3698, 0.7642], ["O", "1a", 0.4697, 0.6304, 0.1752], ["O", "1a", 0.5707, 0.1211, 0.4586], ["O", "1a", 0.7136, 0.7542, 0.8036], ["O", "1a", 0.817, 0.5025, 0.442], ["O", "1a", 0.8163, 0.2733, 0.0268], ["O", "1a", 0.9744, 0.125, 0.6782], ["O", "1a", 0.9806, 0.8699, 0.2945]], "relaxed_in": "r²SCAN", "starting_structure": "a guess, made by putting other elements into another crystal's structure, and relaxing or resizing it with learned potentials"}, "ground_state": {"method": "r²SCAN", "program": "dft", "energy_above_hull_meV_per_atom": 0, "magnetic_order": "none"}, "notes_on_the_results": {"notes": ["By Löwdin's projections, O11's p orbital along the axis of Vzz holds 1.71 electrons, and the two across it 1.65 each on average; O7's p orbital along the axis of Vzz holds 1.65 electrons, and the two across it 1.68 each on average; O8's p orbital along the axis of Vzz holds 1.69 electrons, and the two across it 1.67 each on average. These counts move charge from anions to cations, so they compare only between sites with like neighbours, and to about 0.03 electron. In our tests an imbalance of under 0.2 electron followed the gradient poorly.", "Where the asymmetry is near 1, Vzz's sign and axis say little."]}, "run_times": {"this_property": ["r²SCAN single point with electric field gradients (19 atoms, 180 k-points): 18 s on 16 vCPUs (AMD EPYC).", "r²SCAN single point (19 atoms, 180 k-points): 38 s on 16 vCPUs (AMD EPYC).", "Together these used 15 vCPU-minutes."]}}